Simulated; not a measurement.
{"formula": "W", "space_group": "Im-3m", "property": "sound speeds, the Debye temperature, and rough estimates of the thermal conductivity", "method": {"name": "Christoffel's equation for sound, starting from the crystal as relaxed in optB86b-vdW", "program": "VASP 6.6.1", "run_in": "optB86b-vdW", "by_quantity": ["Debye temperature, longitudinal speed of sound, transverse speed of sound: optB86b-vdW, from the elastic constants"], "in_general": "The elastic constants, from strained cells in the ground state's own method, give the speeds and the Debye temperature. Cahill's model gives the conductivity of a glass, and Slack's formula a rough one for the crystal, with no scattering calculated and the anharmonicity guessed from Poisson's ratio. In our test on 51 measured crystals, with r²SCAN's elastic constants, Slack's was typically off by a factor of 2.6, either way. The ground state's own program gives the stresses. Our own scripts fit the elastic constants to them, and apply the published formulas."}, "structure": {"cell": {"a": 3.166}, "sites": [["W", "2a", 0, 0, 0]], "relaxed_in": "optB86b-vdW", "starting_structure": "a measured one from the Crystallography Open Database"}, "values": {"longitudinal_sound_speed_of_a_polycrystal_in_km/s": 5.21, "shear_sound_speed_of_a_polycrystal_in_km/s": 2.82, "Debye_mean_of_the_sound_speeds_in_km/s": 3.15, "highest_sound_speed_in_any_direction_in_km/s": 5.28, "lowest_sound_speed_in_any_direction_in_km/s": 2.76, "acoustic_impedance_of_a_polycrystal_in_MRayl": 100.3, "Debye_temperature_from_the_elastic_constants_in_K": 373, "least_lattice_thermal_conductivity_at_300_K_by_Cahill's_model_in_W/(m_K)": 0.86, "lattice_thermal_conductivity_at_300_K_by_Slack's_formula_in_W/(m_K)": null}, "notes_on_the_results": {"notes": ["Sound, from the elastic constants by VASP's optB86b-vdW: in a polycrystal 5.21 km/s lengthwise and 2.82 in shear, from a bulk modulus of 319 GPa, a shear modulus of 153 GPa and a density of 19.24 g/cm³. Its acoustic impedance is 100.3 MRayl.", "The three waves' speeds in km/s are 5.28, 2.76 and 2.76 along a. Over all directions they range from 2.76 to 5.28.", "Debye temperature: 373 K, from a mean speed of 3.15 km/s, which is over the single crystal's directions and weights the slowest waves most.", "Cahill's model gives 0.86 W/(m K) at 300 K for the conductivity that its lattice would have as a glass, which is roughly the least that it could have.", "In optB86b-vdW it is a metal, whose electrons carry and scatter heat, so Slack's estimate is left out."]}, "run_times": {"this_calculation": ["The learned potential PET-OMat, finite-difference Hessian to precondition DFT's relaxation, 2 runs (1 atom): 1 s each on 4 vCPUs (AMD EPYC).", "VASP, optB86b-vdW relaxation in a fixed cell for the elastic constants, 2 runs (1 atom, 30×30×30 k-mesh, 1 step): 50 to 87 s each on 16 vCPUs (AMD EPYC).", "Together these used 37 vCPU-minutes."]}}